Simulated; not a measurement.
{"formula": "KLaS2", "space_group": "R-3m", "property": "point defect", "of": {"defect": "S vacancy"}, "method": {"name": "DD-RSH-CAM supercell at one k-point, with the atoms held where r²SCAN+rVV10 left them after a search in PBEsol, and corrected for its size", "program": "VASP 6.6.1, with our DFT code for the band gap and the permittivities, and pydefect 0.10.1 for the correction", "known_error": "Seven anion vacancies' levels were 0.2 eV from measured ones on average."}, "notes": ["Charges from +2 to 0 were calculated, in a supercell of 48 atoms whose images lie 11.5 Å apart. There, at one mean-value k-point, away from Γ, VASP relaxed six defect structures with PBEsol, and then, with r²SCAN+rVV10, the best at each charge that the defect held. A relaxation stops, often at its first step in the second functional, once it is predicted to gain under 4 meV more in the first or 8 meV in the second, and that gain is counted. One that runs out of steps may have up to 50 meV left. The size correction (after Kumagai and Oba) uses a static permittivity of 7.2 to 13.9 by axis.", "The remaining notes are on the crystal's structure and ground state.", "The gap in r²SCAN+rVV10 is typically 20 to 30% too narrow, by our tests."], "caution": "Some of these results are doubtful; see the notes after them.", "values": {"host_band_gap_eV": 4.22, "stable_charges": [2, 1, 0], "further_charges_may_be_stable": true, "transition_levels": [{"charges": "+2/+1", "above_valence_band_eV": 2.67, "below_conduction_band_eV": 1.55}, {"charges": "+1/0", "above_valence_band_eV": 3.72, "below_conduction_band_eV": 0.5}]}, "structure": {"cell": {"a": 4.273, "c": 21.747}, "sites": [["K", "3a", 0, 0, 0], ["La", "3b", 0, 0, 0.5], ["S", "6c", 0, 0, 0.2374]], "relaxed_in": "r²SCAN+rVV10", "starting_structure": "a measured one from the Crystallography Open Database"}, "ground_state": {"method": "r²SCAN+rVV10", "program": "our DFT code", "energy_above_hull_meV_per_atom": 0, "magnetic_order": "none"}, "notes_on_the_results": {"notes": ["VASP then ran DD-RSH-CAM on three of the defect's structures and on the perfect cell, with the atoms held. Those are the states that were stable in r²SCAN or might become so, and the hybrid hasn't tested any other charge. The valence-band top is the perfect cell's highest level, moved by r²SCAN's step from its k-point to the true top, and the gap of 4.2 eV is DD-RSH-CAM's by our DFT code. DD-RSH-CAM's share of exact exchange falls from 100% at short range to 23% at long range, which is the inverse of the crystal's electronic permittivity, and is half way between at 0.4 Å.", "As the Fermi level rises through the gap, the defect's charge goes from +2 to +1, then 0. (+2/+1) lies 2.67 eV above the valence-band top and 1.55 eV below the conduction-band bottom. (+1/0) lies 3.72 eV above the valence-band top and 0.50 eV below the conduction-band bottom. No negative state was found to be stable in the gap.", "Counting from the valence-band top, the study from r²SCAN+rVV10's energies, in HSE06's gap of 3.5 eV, has (+2/+1) at 2.02 eV; (+1/0) at 3.23 eV. That puts (+2/+1) 1.46 eV and (+1/0) 0.25 eV below HSE06's conduction-band bottom.", "At a charge of +2, its 3 nearest La (at first 2.91 Å away) move about 0.25 Å outwards, and its 3 nearest K (at first 3.23 Å away) move about 0.15 Å outwards. At a charge of +1, with one unpaired electron and 82% of the atoms' spin on three La and three K, its 3 nearest La (at first 2.91 Å away) move about 0.1 Å outwards, and its 3 nearest K (at first 3.23 Å away) move about 0.05 Å outwards. At a charge of 0, its 3 nearest La (at first 2.91 Å away) move by under 0.05 Å on average, and its 3 nearest K (at first 3.23 Å away) move about 0.05 Å inwards.", "Much of the conduction-band bottom lies on La, whose 4f levels r²SCAN+rVV10 misplaces, so the defect's levels are less sure than usual. No run was made at a negative charge, since the search stops where PBEsol shows no level of the defect's own for more electrons, so such a state isn't ruled out."]}, "run_times": {"this_property": ["Our DFT code, r²SCAN DFPT permittivity and Born charges with their ground state (4 atoms, 108 k-points, further k-points of its own for the field's response): 13 s on 4 vCPUs (AMD EPYC).", "Our DFT code, RPA@r²SCAN dielectric matrix at one q-point with its ground state (4 atoms, 4 k-points, 1,029 empty bands, 150 eV screening cutoff): 11 s on 16 vCPUs (Intel Xeon).", "Our DFT code, DD-RSH-CAM single point (4 atoms, 108 k-points): 13 s on 16 vCPUs (Intel Xeon).", "Our DFT code, DD-RSH-CAM's screened stand-in single point with band energies (4 atoms, 108 k-points, bands at 1 k-point): 44 s on 16 vCPUs (Intel Xeon).", "Our DFT code, r²SCAN single point, 2 runs (4 atoms): 4 s (108 k-points) and 5 s (392 k-points) on 4 vCPUs (AMD EPYC).", "Our DFT code, r²SCAN single point with band energies, 2 runs (4 atoms, 108 k-points): 5 s (bands at 68 k-points) and 6 s (bands at 8 k-points) on 4 vCPUs (AMD EPYC).", "Our DFT code, HSE06 single point with band energies (4 atoms, 108 k-points, bands at 1 k-point): 20 s on 16 vCPUs (Intel Xeon).", "Our DFT code, r²SCAN single point with band energies (4 atoms, 196 k-points, bands at 4 k-points): 5 s on 4 vCPUs (Intel Xeon).", "Our DFT code, r²SCAN DFPT Γ-point phonons, permittivity and Born charges with their ground state (4 atoms, 108 k-points, further k-points of its own for the field's response): 33 s on 4 vCPUs (Intel Xeon).", "pydefect, finite-size charge corrections, 8 runs: 2 to 3 s each on 4 vCPUs, summing to 19 s.", "Its runs, timed or not, include those on the perfect crystal, and the semilocal search for the defect's structures."]}}